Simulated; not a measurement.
{"formula": "Ca4Ag3In", "space_group": "Pmm2", "property": "relaxed structure and formation energy", "method": {"name": "r²SCAN", "program": "dft", "known_error": "On alloys and other crystals with few anions or none in our tests, it missed measured formation enthalpies by 0.05 eV per atom and volumes by 1.5% on average. Its competing phases and elements may have used any of our builds. Put on one zero, their energies agreed within 0.13 meV per atom in nine of ten, but about one magnetic run in fifty ended in another state."}, "notes": ["A learned potential took the relaxation's first steps, and DFT finished it. No distortion of lower symmetry was looked for, except any that an order of spins or orbitals brings, so the crystal may be unstable against one.", "The hull is built from a list of measured and predicted phases of these elements, in the same method. Most of those were relaxed by a learned potential and then loosely by DFT, which in a few left the potential's cell as it was.", "In our tests the cohesive energies of 22 transition metals missed by 0.4 eV per atom on average, and a compound carries its elements' errors in proportion.", "The states at the Fermi level are averaged over about 0.1 eV.", "A label such as Ca1 counts that element's sites, in the structure's order.", "The formation energy is relative to fcc Ca, fcc Ag and tetragonal In."], "caution": "Some of these results are doubtful; see the notes after them.", "structure": {"cell": {"a": 4.058, "b": 4.768, "c": 11.445}, "sites": [["Ca", "1a", 0, 0, 0], ["Ca", "1b", 0, 0.5, 0.2974], ["Ca", "1c", 0.5, 0, 0.5058], ["Ca", "1d", 0.5, 0.5, 0.7839], ["Ag", "1a", 0, 0, 0.7158], ["Ag", "1b", 0, 0.5, 0.5753], ["Ag", "1c", 0.5, 0, 0.2196], ["In", "1d", 0.5, 0.5, 0.0739]], "relaxed_in": "r²SCAN", "before_relaxation": {"source": "a calculated one from the Alexandria database", "space_group": "Pmm2", "cell": {"a": 4.06, "b": 4.746, "c": 11.646}, "sites": [["Ca", "1a", 0, 0, 0], ["Ca", "1b", 0, 0.5, 0.3002], ["Ca", "1c", 0.5, 0, 0.5082], ["Ca", "1d", 0.5, 0.5, 0.787], ["Ag", "1a", 0, 0, 0.7214], ["Ag", "1b", 0, 0.5, 0.5749], ["Ag", "1c", 0.5, 0, 0.2251], ["In", "1d", 0.5, 0.5, 0.0744]]}}, "values": {"formation_energy_eV_per_atom": -0.349, "energy_above_hull_meV_per_atom": 28, "cohesive_energy_eV_per_atom": 2.77, "band_gap_eV": 0.0, "states_at_fermi_level_per_eV_per_atom": 0.66, "unenhanced_sommerfeld_coefficient_mJ_per_K2_per_mol_of_atoms": 1.56, "density_g_per_cm3": 4.49, "volume_Å3_per_atom": 27.68, "magnetic_order": "none", "dimensions_of_bonding": 3, "is_polar": true, "nearest_neighbours_Å": {"Ag–Ag": 2.88, "Ag–In": 2.91, "Ca–Ag": 3.13}, "neighbours": {"Ca1": "3 Ag (2 at 3.23 and 1 at 3.25 Å), 4 In at 3.24 Å and 8 Ca (4 at 3.99, 2 at 4.06 and 2 at 4.16 Å)", "Ca2": "5 Ag (1 at 3.18 and 4 at 3.25 Å), 2 In at 3.26 Å and 4 Ca at 3.94 Å", "Ca3": "7 Ag (2 at 3.14, 4 at 3.23 and 1 at 3.28 Å) and 8 Ca (4 at 3.94, 2 at 3.98 and 2 at 4.06 Å)", "Ca4": "6 Ag (2 at 3.13 and 4 at 3.23 Å), 1 In at 3.32 Å and 8 Ca (2 at 3.98, 4 at 3.99 and 2 at 4.06 Å)", "Ag1 and Ag2": "2 Ag at 2.88 Å and 7 Ca at 3.13 to 3.25 Å", "Ag3": "2 In at 2.91 Å (110° apart) and 7 Ca (2 at 3.23, 4 at 3.25 and 1 at 3.28 Å)", "In": "2 Ag at 2.91 Å (110° apart) and 7 Ca (4 at 3.24, 2 at 3.26 and 1 at 3.32 Å)"}, "lowest_mixture_of_other_formulas": [{"formula": "CaAg", "space_group": "Pnma", "share_of_atoms": 0.75, "formation_energy_eV_per_atom": -0.308, "structure_is_by_analogy": true}, {"formula": "CaIn", "space_group": "I4/mmm", "share_of_atoms": 0.25, "formation_energy_eV_per_atom": -0.586, "structure_is_from": "the Materials Project"}], "energy_above_that_mixture_meV_per_atom": 28}, "notes_on_the_results": {"notes": ["Another structure of this formula, one from Alexandria in space group R-3m, lies 10 meV per atom below the crystal. That structure has a formation energy of −0.359 eV per atom and 25.9 Å³ per atom, and is listed with 8 atoms in its primitive cell. On its own mesh of k-points, that structure's gap is zero in r²SCAN.", "The CaAg in the mixture lies 2 meV per atom below a measured form, which is in space group Cmcm (COD 1509163).", "No lower state came from starting with parallel or opposed spins. The first, coarse run had moments, which died in the relaxation."]}, "run_times": {"relaxation_and_ground_state": ["The learned potential PET-MAD, first guess at the structure, which DFT may not use (8 atoms): 14 s on 4 vCPUs (Intel Xeon).", "r²SCAN single point, 13 runs (8 atoms): from 14 s (168 k-points, light settings) to 45 s (168 k-points, spin-polarised, light settings) on 4 vCPUs (AMD EPYC), summing to 7.2 min.", "r²SCAN relaxation, 2 runs (8 atoms, 168 k-points, spin-polarised, 7 steps): 26 to 38 s each on 16 vCPUs (AMD EPYC).", "r²SCAN single point with band energies (8 atoms, 210 k-points, bands at 197 k-points): 24 s on 16 vCPUs (Intel Xeon).", "Together these used 53 vCPU-minutes."]}}